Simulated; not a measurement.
{"formula": "C15H17N3O2S", "space_group": "P-1", "property": "electric field gradients and quadrupole couplings", "method": {"name": "r²SCAN+rVV10", "program": "dft", "known_error": "In our tests on 74 crystals, 83 quadrupole couplings of various elements lay typically 10% from the measured ones, and within 25% four times in five, though small ones can be far off."}, "notes": ["The gradients are for atoms at rest. Vzz is the tensor's principal value of largest size. A coupling is the size of eQVzz/h, for the isotope's tabulated quadrupole moment Q (Stone, IAEA, INDC(NDS)-0833, 2021). A site's number counts its element's sites in the structure's order.", "Our tests had no ²H, and no ¹⁴N in a molecule. Where water or a CH₃, NH₃ or NH₄ group turns, a measured coupling is an average, and can be far smaller."], "caution": "Some of these results are doubtful; see the notes after them.", "values": {"sites": {"C1": {"Vzz_1e21_V_per_m2": 3.31, "asymmetry": 0.23}, "C2": {"Vzz_1e21_V_per_m2": 0.7, "asymmetry": 0.42}, "C3": {"Vzz_1e21_V_per_m2": -0.94, "asymmetry": 0.55}, "C4": {"Vzz_1e21_V_per_m2": 2.07, "asymmetry": 0.43}, "C5": {"Vzz_1e21_V_per_m2": -2.68, "asymmetry": 0.94}, "C6": {"Vzz_1e21_V_per_m2": 1.83, "asymmetry": 0.48}, "C7": {"Vzz_1e21_V_per_m2": 1.41, "asymmetry": 0.11}, "C8": {"Vzz_1e21_V_per_m2": -3.19, "asymmetry": 0.37}, "C9": {"Vzz_1e21_V_per_m2": 3.36, "asymmetry": 0.2}, "C10": {"Vzz_1e21_V_per_m2": 2.39, "asymmetry": 0.55}, "C11": {"Vzz_1e21_V_per_m2": 1.74, "asymmetry": 0.44}, "C12": {"Vzz_1e21_V_per_m2": -2.59, "asymmetry": 0.41}, "C13": {"Vzz_1e21_V_per_m2": -2.58, "asymmetry": 0.86}, "C14": {"Vzz_1e21_V_per_m2": 0.62, "asymmetry": 0.34}, "C15": {"Vzz_1e21_V_per_m2": 1.03, "asymmetry": 0.34}, "H1": {"Vzz_1e21_V_per_m2": 2.72, "asymmetry": 0.02, "isotope": "2H", "quadrupole_coupling_size_MHz": 0.188, "highest_NQR_line_MHz": 0.142}, "H2": {"Vzz_1e21_V_per_m2": 2.75, "asymmetry": 0.03, "isotope": "2H", "quadrupole_coupling_size_MHz": 0.19, "highest_NQR_line_MHz": 0.144}, "H3": {"Vzz_1e21_V_per_m2": 2.92, "asymmetry": 0.05, "isotope": "2H", "quadrupole_coupling_size_MHz": 0.202, "highest_NQR_line_MHz": 0.154}, "H4": {"Vzz_1e21_V_per_m2": 2.83, "asymmetry": 0.03, "isotope": "2H", "quadrupole_coupling_size_MHz": 0.196, "highest_NQR_line_MHz": 0.148}, "H5": {"Vzz_1e21_V_per_m2": 2.69, "asymmetry": 0.03, "isotope": "2H", "quadrupole_coupling_size_MHz": 0.186, "highest_NQR_line_MHz": 0.141}, "H6": {"Vzz_1e21_V_per_m2": 2.83, "asymmetry": 0.12, "isotope": "2H", "quadrupole_coupling_size_MHz": 0.196, "highest_NQR_line_MHz": 0.152}, "H7": {"Vzz_1e21_V_per_m2": 3.49, "asymmetry": 0.22, "isotope": "2H", "quadrupole_coupling_size_MHz": 0.241, "highest_NQR_line_MHz": 0.194}, "H8": {"Vzz_1e21_V_per_m2": 2.73, "asymmetry": 0.04, "isotope": "2H", "quadrupole_coupling_size_MHz": 0.188, "highest_NQR_line_MHz": 0.143}, "H9": {"Vzz_1e21_V_per_m2": 2.66, "asymmetry": 0.02, "isotope": "2H", "quadrupole_coupling_size_MHz": 0.184, "highest_NQR_line_MHz": 0.138}, "H10": {"Vzz_1e21_V_per_m2": 2.81, "asymmetry": 0.03, "isotope": "2H", "quadrupole_coupling_size_MHz": 0.194, "highest_NQR_line_MHz": 0.147}, "H11": {"Vzz_1e21_V_per_m2": 2.88, "asymmetry": 0.04, "isotope": "2H", "quadrupole_coupling_size_MHz": 0.199, "highest_NQR_line_MHz": 0.151}, "H12": {"Vzz_1e21_V_per_m2": 2.83, "asymmetry": 0.06, "isotope": "2H", "quadrupole_coupling_size_MHz": 0.196, "highest_NQR_line_MHz": 0.15}, "H13": {"Vzz_1e21_V_per_m2": 2.79, "asymmetry": 0.03, "isotope": "2H", "quadrupole_coupling_size_MHz": 0.193, "highest_NQR_line_MHz": 0.146}, "H14": {"Vzz_1e21_V_per_m2": 2.78, "asymmetry": 0.04, "isotope": "2H", "quadrupole_coupling_size_MHz": 0.192, "highest_NQR_line_MHz": 0.146}, "H15": {"Vzz_1e21_V_per_m2": 3.37, "asymmetry": 0.14, "isotope": "2H", "quadrupole_coupling_size_MHz": 0.233, "highest_NQR_line_MHz": 0.182}, "H16": {"Vzz_1e21_V_per_m2": 2.76, "asymmetry": 0.02, "isotope": "2H", "quadrupole_coupling_size_MHz": 0.191, "highest_NQR_line_MHz": 0.144}, "H17": {"Vzz_1e21_V_per_m2": 2.77, "asymmetry": 0.04, "isotope": "2H", "quadrupole_coupling_size_MHz": 0.192, "highest_NQR_line_MHz": 0.146}, "O1": {"Vzz_1e21_V_per_m2": -21.8, "asymmetry": 0.75, "isotope": "17O", "quadrupole_coupling_size_MHz": 13.5, "highest_NQR_line_MHz": 3.71}, "O2": {"Vzz_1e21_V_per_m2": -21.8, "asymmetry": 0.74, "isotope": "17O", "quadrupole_coupling_size_MHz": 13.5, "highest_NQR_line_MHz": 3.72}, "N1": {"Vzz_1e21_V_per_m2": -2.33, "asymmetry": 0.24, "Vzz_axis": "at 61° to its shortest bond (to O)", "isotope": "14N", "quadrupole_coupling_size_MHz": 1.15, "highest_NQR_line_MHz": 0.932}, "N2": {"Vzz_1e21_V_per_m2": -6.77, "asymmetry": 0.33, "Vzz_axis": "at 89° to the line to its nearest atom, an H", "isotope": "14N", "quadrupole_coupling_size_MHz": 3.35, "highest_NQR_line_MHz": 2.78}, "N3": {"Vzz_1e21_V_per_m2": -5.21, "asymmetry": 0.2, "Vzz_axis": "at 89° to the line to its nearest atom, an H", "isotope": "14N", "quadrupole_coupling_size_MHz": 2.57, "highest_NQR_line_MHz": 2.06}, "S": {"Vzz_1e21_V_per_m2": 19.4, "asymmetry": 0.96, "isotope": "33S", "quadrupole_coupling_size_MHz": 32.5, "highest_NQR_line_MHz": 18.6}}}, "structure": {"cell": {"a": 6.899, "b": 8.225, "c": 12.594, "alpha": 88.08, "beta": 76.25, "gamma": 86.63}, "sites": [["C", "2i", 0.1419, 0.3889, 0.384], ["C", "2i", 0.1444, 0.0521, 0.7663], ["C", "2i", 0.1536, 0.7834, 0.9496], ["C", "2i", 0.1643, 0.2741, 0.4625], ["C", "2i", 0.1874, 0.3437, 0.2751], ["C", "2i", 0.2115, 0.8778, 0.7461], ["C", "2i", 0.2197, 0.761, 0.8289], ["C", "2i", 0.2309, 0.1127, 0.4342], ["C", "2i", 0.2549, 0.1854, 0.2449], ["C", "2i", 0.2771, 0.0694, 0.3237], ["C", "2i", 0.2849, 0.7992, 0.645], ["C", "2i", 0.3023, 0.6152, 0.7784], ["C", "2i", 0.3054, 0.8517, 0.534], ["C", "2i", 0.3137, 0.8518, -0.0012], ["C", "2i", 0.3457, 0.4572, 0.8302], ["H", "2i", 0.0132, 0.0897, 0.735], ["H", "2i", 0.018, 0.864, 0.9672], ["H", "2i", 0.0958, 0.5136, 0.4051], ["H", "2i", 0.1028, 0.0752, 0.8537], ["H", "2i", 0.1111, 0.6666, 0.9897], ["H", "2i", 0.1328, 0.3074, 0.5478], ["H", "2i", 0.2034, 0.0707, 0.5934], ["H", "2i", 0.2098, 0.3896, 0.8569], ["H", "2i", 0.2636, 0.1342, 0.7304], ["H", "2i", 0.2602, 0.8648, 0.0871], ["H", "2i", 0.288, 0.1537, 0.1596], ["H", "2i", 0.3297, 0.9463, 0.3011], ["H", "2i", 0.3571, 0.9707, 0.9621], ["H", "2i", 0.4003, 0.4768, 0.903], ["H", "2i", 0.401, 0.5589, 0.6105], ["H", "2i", 0.4475, 0.7698, 0.9842], ["H", "2i", 0.4564, 0.3812, 0.7741], ["O", "2i", 0.0961, 0.6016, 0.2217], ["O", "2i", 0.2164, 0.4247, 0.0958], ["N", "2i", 0.1649, 0.4639, 0.1925], ["N", "2i", 0.2442, 0.011, 0.5221], ["N", "2i", 0.3383, 0.6405, 0.6693], ["S", "2i", 0.3971, 0.7259, 0.4291]], "relaxed_in": "r²SCAN+rVV10", "starting_structure": "a measured one from the Crystallography Open Database"}, "ground_state": {"method": "r²SCAN+rVV10", "program": "dft", "energy_above_hull_meV_per_atom": 244, "magnetic_order": "none"}, "notes_on_the_results": {"notes": ["By Löwdin's projections, N1's p orbital along the axis of Vzz holds 1.13 electrons, and the two across it 1.06 each on average; N2's p orbital along the axis of Vzz holds 1.55 electrons, and the two across it 1.23 each on average; N3's p orbital along the axis of Vzz holds 1.52 electrons, and the two across it 1.24 each on average. These counts move charge from anions to cations, so they compare only between sites with like neighbours, and to about 0.03 electron. In our tests such counts followed large changes of a gradient, but not always those of about 10%.", "Where the asymmetry is near 1, Vzz's sign and axis say little.", "The remaining notes are on the crystal's structure and ground state.", "In our tests on crystals of molecules, so narrow a gap in r²SCAN+rVV10 was typically 25 to 40% narrower than HSE06's, which may itself be too narrow."]}, "run_times": {"this_property": ["r²SCAN+rVV10 single point with electric field gradients (76 atoms, 72 k-points): 33 s on 16 vCPUs (AMD EPYC).", "r²SCAN+rVV10 single point (76 atoms, 72 k-points): 45 s on 16 vCPUs (AMD EPYC).", "Together these used 21 vCPU-minutes."]}}